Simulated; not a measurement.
{"formula": "C15H12F2O2", "space_group": "P-1", "property": "effective masses", "method": {"name": "r²SCAN+rVV10 without spin–orbit coupling or phonons, as the bare bands' conductivity masses, averaged over each edge's carriers at 300 K", "program": "The DFT code and BoltzTraP2 26.3.1"}, "notes": ["A carrier's mass is the harmonic mean over directions.", "The distance to the next band is the least at one k-point, among the states within 0.1 eV of the edge.", "A density-of-states mass gives the effective density of states at 300 K, and can lie under the conductivity mass where a band isn't parabolic.", "Values are capped at 50 mₑ. A heavier mass is only rough, and the interpolation's noise can make it far too light.", "Coordinates of k are in the reciprocal axes of the conventional cell.", "The remaining notes are on the crystal's structure and ground state.", "In a crystal of molecules, the gap in r²SCAN+rVV10 was typically 35 to 45% narrower than by G₀W₀ in our tests."], "structure": {"cell": {"a": 6.957, "b": 7.848, "c": 11.329, "alpha": 89.79, "beta": 105.09, "gamma": 97.78}, "sites": [["C", "2i", 0.0973, 0.1284, 0.3072], ["C", "2i", 0.0868, 0.7473, 0.5297], ["C", "2i", 0.1095, 0.2199, 0.5142], ["C", "2i", 0.0988, 0.8345, 0.7333], ["C", "2i", 0.1547, 0.3358, 0.8578], ["C", "2i", 0.1965, 0.1578, 0.4296], ["C", "2i", 0.1934, 0.7729, 0.651], ["C", "2i", 0.2027, 0.8528, 0.8669], ["C", "2i", 0.2331, 0.3305, 0.9939], ["C", "2i", 0.2844, 0.6606, 0.0308], ["C", "2i", 0.2927, 0.4909, 0.0723], ["C", "2i", 0.3409, 0.8001, 0.1152], ["C", "2i", 0.3588, 0.4694, 0.1985], ["C", "2i", 0.405, 0.7726, 0.2394], ["C", "2i", 0.4147, 0.6064, 0.2821], ["H", "2i", 0.0243, 0.4044, 0.8324], ["H", "2i", 0.1153, 0.2045, 0.8201], ["H", "2i", 0.1152, 0.9165, 0.9161], ["H", "2i", 0.1726, 0.0823, 0.2437], ["H", "2i", 0.1893, 0.2412, 0.6097], ["H", "2i", 0.2685, 0.407, 0.819], ["H", "2i", 0.3457, 0.7431, 0.6805], ["H", "2i", 0.3535, 0.9259, 0.8844], ["H", "2i", 0.3305, 0.9297, 0.084], ["H", "2i", 0.362, 0.3386, 0.2283], ["H", "2i", 0.4466, 0.8817, 0.3039], ["H", "2i", 0.4625, 0.5849, 0.3791], ["O", "2i", 0.2196, 0.681, 0.9095], ["O", "2i", 0.2486, 0.1912, 0.0429], ["F", "2i", 0.176, 0.6873, 0.4496], ["F", "2i", 0.3885, 0.127, 0.4677]], "relaxed_in": "r²SCAN+rVV10", "starting_structure": "a measured one from the Crystallography Open Database"}, "values": {"electron_mass_mₑ": 12, "electron_masses_by_direction_mₑ": {"along b": 5.0, "at 11° from a": 27, "at 8° from the normal to the ab plane": "over 50"}, "electron_density_of_states_mass_mₑ": 11, "effective_density_of_conduction_states_at_300_K_per_cm3": 9.4e+20, "conduction_bottom_at": "near k = (−0.38, 0.04, 0.26)", "distance_to_the_next_conduction_band_eV": 0.04, "hole_mass_mₑ": 15, "hole_masses_by_direction_mₑ": {"at 2° from b": 5.5, "at 7° from the normal to the bc plane": "over 50", "at 7° from c": "over 50"}, "hole_density_of_states_mass_mₑ": 12, "effective_density_of_valence_states_at_300_K_per_cm3": 1.1e+21, "valence_top_at": "zone-boundary point k = (0.5, 0, 0)", "distance_to_the_next_valence_band_eV": 0.02}, "ground_state": {"method": "r²SCAN+rVV10", "program": "dft", "energy_above_hull_meV_per_atom": 246, "magnetic_order": "none"}, "notes_on_the_results": {"notes": ["The conduction band comes within 0.02 eV of its bottom at the zone-boundary point k = (0.5, 0, 0) too.", "Electrons, whose edge lies at a point near k = (−0.38, 0.04, 0.26): 5.04 mₑ along b, 27.0 at 11° from a and 130 at 8° from the normal to the ab plane, with a harmonic mean of 12.3. Their band comes within 0.02 eV of that edge at the zone-boundary point k = (0.5, 0, 0), where the gap counts as direct. Their density-of-states mass, with all bands and valleys, is 11.2 mₑ. At the edge's own wavevector, the next band lies 0.09 eV higher. Among the states within 0.1 eV of the edge, that vertical distance falls to about 0.04 eV.", "Holes, whose edge lies at the zone-boundary point k = (0.5, 0, 0): 5.54 mₑ at 2° from b, 91 at 7° from the normal to the bc plane and 180 at 7° from c, with a harmonic mean of 15.2. Their density-of-states mass, with all bands and valleys, is 12.2 mₑ. At the edge's own wavevector, the next band lies 0.15 eV lower. Among the states within 0.1 eV of the edge, that vertical distance falls to about 0.02 eV.", "The remaining notes are on the crystal's structure and ground state.", "Its volume ends 8% smaller than in the measured structure from which it began. The calculation leaves out thermal and zero-point expansion."], "on_the_method": {"known_error": "We have no test on crystals of molecules or on bands as narrow as its electrons' and holes', whose masses depend strongly on the functional, and whose real carriers often hop as small polarons."}}, "run_times": {"this_property": ["r²SCAN+rVV10 single point with band energies, 6 runs (62 atoms, 18 k-points): from 9 s (bands at 2 k-points) to 1.8 min (bands at 320 k-points) on 16 vCPUs, summing to 4.1 min.", "BoltzTraP2, band interpolation and Boltzmann transport (62 atoms, 6 bands, 329 irreducible k-points): 4 s on 4 vCPUs (AMD EPYC).", "Together these used 66 vCPU-minutes."]}}